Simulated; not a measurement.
{"material": "amorphous SiO₂/largely crystalline HfO₂ with an oxide layer of 50% B and 50% In", "family": "dipole layers between amorphous silica and largely crystalline hafnia", "design": {"dopant": "B", "codopant": "In", "share": 50}, "added_cations_1e14_per_cm2": {"B": 3.63, "In": 3.63}, "method": "Learned potentials made this structure. NEP89 quenched the two films, and PET-MAD relaxed them, and then, with every mass set to 25 u, melted the middle of the stack at 5000 K, held it at 3200 K for 4.5 ps, cooled it to 1400 K in 9 ps and then to 100 K, and relaxed it. r²SCAN at 500 eV (PAW, Γ point, dipole correction) then relaxed it for up to 12 steps, towards 0.12 eV/Å. Atoms tagged 0 stayed where the potentials put them, and those tagged 2 moved as one body. The undoped stacks' and crystalline oxides' values were calculated beforehand in the DFT code, with the same PAW files. A threshold shift is the vacuum step of a blank, which is the same stack with a layer of HfO₂, less this stack's.", "check_against_measurements": "This method missed its check: for six elements, differences between mean shifts were 0.32 V off, where 0.25 was allowed and predicting no change gives 0.44. That supports a large change's direction, and not its size. The other quantities are unchecked. No measured shift was compared for B. No measured shift was compared for In.", "limits": "There is no silicon channel, gate metal or fixed charge, and the layer was put at the interface by hand. The potentials have no explicit long-range electrostatics. PET-MAD's energies favour large dipoles more than r²SCAN's do, so it probably exaggerates differences between layers. The slab's free faces can set its gap. The melt's height is fixed by an assumed volume for each oxide, which the added thickness mostly repeats.", "note": "This is one small glass. Its step scatters from glass to glass by 0.6 to 1.2 V, depending on the layer, so only the mean of many is a prediction. A state's shares are as the DFT code divides it among the atoms, and another division would give other shares.", "zero_of_the_shifts": "The blank only adds HfO₂ to HfO₂, which should shift nothing, yet its vacuum step lies 0.26 ± 0.05 V from that of the stack with no layer, for an unknown cause. So the zero of these shifts is unsure by about that much, and those from the blank were mostly more negative than the measured ones. This layer's mean shift is negative from the blank and positive from the stack with no layer, so the calculation doesn't show which way it moves a threshold.", "threshold_shift_of_all_cells_V": {"mean": -0.071, "standard_error": 0.074, "cells": 126, "mean_from_the_stack_with_no_layer": 0.189}, "r2SCAN": {"vacuum_step_hafnia_less_silica_eV": -2.021, "slab_gap_eV": 3.825, "highest_filled_state_shares": {"Si": 0.02, "O": 0.95, "Hf": 0.01, "B": 0.0, "In": 0.02}, "lowest_empty_state_shares": {"Si": 0.03, "O": 0.53, "Hf": 0.1, "B": 0.01, "In": 0.34}, "threshold_shift_V": 0.42, "largest_force_left_eV_per_angstrom": 0.122, "dopants": {"B": {"effective_coordination_number": 2.93, "oxygen_bond_angstrom": 1.367, "share_of_its_oxygens_on_Si": 0.36, "share_of_its_oxygens_on_Hf": 0.64}, "In": {"effective_coordination_number": 4.44, "oxygen_bond_angstrom": 2.093, "share_of_its_oxygens_on_Si": 0.44, "share_of_its_oxygens_on_Hf": 0.56}}, "Si_O_Si_bridges": 40, "oxygens_on_one_Si": 16, "O_O_bonds": 0}, "structure_from_the_learned_potentials": {"cell_angstrom": [10.5, 10.5, 29.0], "elements": "Si Si Si Si O Si O O O O O O O O Si O Si O O O O Si Si O Si O Si Si O Si O Si O O Si O O Si Si O Si O O O Si O Si O O O O O O O O Si O O O Si O O O O O O Si O O O Si O O O O Hf Hf Hf O O Hf O Hf O Hf O O Hf O O Hf Hf O O Hf Hf O O Hf Hf O O O O Hf O O Hf O Hf O O Hf O O O O O O O Hf O O O O Hf Hf O O O O O Hf Hf O O O O O O O O Hf Hf O O B B O O B O O B In O O O In O In In O O", "tags": "10110101010010101001100110010000001010010001110011011111001011010101111012222222211112211112212111111122111221212121221211121121221112221212222211111111111111111111", "positions_angstrom": [[7.228, 9.79, 10.719], [0.029, 0.477, 6.374], [3.279, 2.813, 11.397], [1.369, 1.037, 10.004], [0.359, 4.674, 5.735], [9.91, 3.32, 10.814], [9.82, 3.483, 7.757], [9.32, 9.849, 13.531], [0.684, 6.24, 7.944], [7.21, 0.096, 12.115], [0.181, 1.954, 5.722], [3.672, 9.9, 8.026], [9.97, 7.18, 10.389], [10.15, 7.222, 5.746], [4.447, 3.923, 9.656], [7.643, 7.976, 5.824], [10.336, 5.961, 9.345], [6.54, 6.491, 7.622], [8.519, 3.264, 5.454], [5.91, 10.149, 9.823], [2.16, 7.294, 16.063], [5.299, 6.483, 8.634], [2.772, 0.63, 7.425], [7.854, 5.986, 19.652], [7.755, 10.164, 13.607], [7.267, 3.893, 7.676], [9.726, 9.904, 8.895], [3.491, 0.335, 14.936], [4.418, 3.445, 8.125], [9.18, 8.419, 6.25], [9.658, 9.838, 5.575], [4.358, 3.107, 6.555], [4.987, 6.878, 5.543], [2.139, 1.494, 8.653], [0.583, 7.449, 16.304], [1.559, 10.446, 6.582], [7.55, 8.203, 11.032], [0.732, 6.16, 6.314], [6.57, 6.749, 6.033], [5.016, 7.901, 9.312], [3.713, 6.039, 6.206], [9.44, 8.628, 7.869], [3.912, 6.239, 7.81], [4.856, 2.778, 10.79], [4.488, 9.421, 9.441], [3.953, 0.125, 13.365], [8.556, 4.02, 8.631], [9.779, 0.637, 7.819], [4.922, 8.448, 12.54], [10.377, 6.537, 17.471], [2.232, 6.563, 5.813], [0.146, 1.995, 10.373], [5.363, 5.273, 9.722], [9.328, 7.171, 12.852], [8.454, 3.254, 10.03], [8.638, 7.066, 11.371], [7.074, 5.351, 5.383], [8.817, 5.601, 8.954], [9.471, 3.297, 12.362], [9.993, 3.36, 6.146], [2.922, 4.004, 10.277], [2.434, 1.424, 11.19], [3.708, 4.437, 5.858], [0.657, 10.064, 9.732], [3.584, 1.677, 6.466], [4.182, 4.839, 15.978], [7.146, 3.866, 6.052], [3.096, 3.326, 12.889], [3.509, 9.57, 10.738], [8.511, 10.227, 9.858], [3.556, 9.357, 12.383], [5.812, 2.971, 5.821], [0.18, 4.318, 16.064], [0.782, 6.731, 23.564], [7.786, 6.73, 23.557], [4.285, 0.112, 22.086], [6.034, 2.776, 23.187], [7.785, 0.114, 22.088], [6.035, 4.247, 21.794], [9.537, 6.775, 21.601], [9.534, 2.776, 23.193], [8.252, 4.239, 16.269], [2.524, 6.943, 19.583], [7.726, 0.184, 19.911], [9.755, 6.951, 19.422], [6.036, 6.774, 21.601], [9.535, 4.247, 21.803], [4.236, 4.242, 18.105], [7.643, 2.843, 19.65], [0.795, 5.662, 19.933], [4.316, 9.619, 18.08], [7.785, 5.362, 22.084], [7.781, 3.924, 23.614], [5.966, 5.458, 18.026], [0.785, 5.364, 22.089], [4.065, 6.85, 15.932], [4.321, 1.725, 15.382], [2.638, 5.631, 18.02], [7.903, 4.315, 12.948], [2.561, 1.647, 19.422], [2.156, 8.782, 12.932], [2.538, 0.083, 18.103], [2.531, 1.527, 21.604], [2.534, 9.5, 21.803], [9.677, 2.151, 19.572], [0.772, 0.538, 20.03], [5.264, 7.135, 14.437], [0.783, 0.114, 22.09], [6.036, 1.524, 21.604], [7.607, 4.277, 18.179], [2.531, 6.778, 21.606], [0.003, 7.15, 14.811], [4.285, 5.362, 22.085], [6.694, 8.703, 19.111], [4.286, 6.729, 23.56], [4.262, 5.562, 19.938], [9.534, 9.498, 21.798], [4.286, 3.922, 23.612], [4.36, 2.85, 19.582], [6.036, 9.496, 21.797], [5.996, 1.624, 19.44], [4.055, 8.213, 19.67], [6.838, 8.835, 13.997], [0.784, 1.481, 23.565], [4.354, 0.348, 19.929], [5.794, 6.953, 19.388], [2.534, 2.776, 23.19], [5.858, 0.387, 17.807], [7.783, 9.172, 23.614], [0.782, 9.174, 23.615], [6.061, 2.938, 17.578], [7.516, 0.86, 14.668], [0.991, 4.344, 17.982], [2.533, 8.026, 23.191], [4.285, 9.171, 23.614], [0.785, 3.924, 23.617], [1.023, 3.014, 19.61], [7.785, 1.481, 23.563], [0.999, 8.172, 19.259], [4.284, 1.48, 23.559], [2.535, 4.248, 21.801], [9.534, 1.527, 21.607], [6.035, 8.024, 23.187], [9.534, 8.025, 23.187], [0.229, 9.022, 16.382], [9.566, 4.07, 18.598], [5.686, 8.173, 13.647], [9.65, 6.55, 13.985], [1.904, 0.52, 15.013], [4.091, 9.683, 15.952], [9.427, 4.547, 15.697], [2.592, 3.04, 17.731], [9.678, 1.166, 17.942], [7.814, 9.426, 19.318], [0.386, 9.996, 18.206], [9.025, 8.84, 19.029], [7.795, 5.681, 11.576], [6.32, 3.651, 13.76], [4.389, 3.563, 14.366], [4.879, 7.667, 17.492], [0.694, 9.62, 14.167], [6.278, 1.418, 16.072], [9.124, 5.287, 14.372], [0.226, 4.662, 10.302]]}, "structure_after_r2SCAN": {"cell_angstrom": [10.5, 10.5, 29.0], "elements": "Si Si Si Si O Si O O O O O O O O Si O Si O O O O Si Si O Si O Si Si O Si O Si O O Si O O Si Si O Si O O O Si O Si O O O O O O O O Si O O O Si O O O O O O Si O O O Si O O O O Hf Hf Hf O O Hf O Hf O Hf O O Hf O O Hf Hf O O Hf Hf O O Hf Hf O O O O Hf O O Hf O Hf O O Hf O O O O O O O Hf O O O O Hf Hf O O O O O Hf Hf O O O O O O O O Hf Hf O O B B O O B O O B In O O O In O In In O O", "tags": "10110101010010101001100110010000001010010001110011011111001011010101111012222222211112211112212111111122111221212121221211121121221112221212222211111111111111111111", "positions_angstrom": [[7.247, 9.885, 10.69], [0.029, 0.477, 6.374], [3.257, 2.89, 11.394], [1.332, 1.095, 10.004], [0.359, 4.674, 5.735], [9.882, 3.382, 10.837], [9.82, 3.483, 7.757], [9.694, 10.377, 13.132], [0.684, 6.24, 7.944], [7.351, 0.385, 11.95], [0.181, 1.954, 5.722], [3.672, 9.9, 8.026], [9.998, 7.251, 10.316], [10.15, 7.222, 5.746], [4.445, 3.937, 9.644], [7.643, 7.976, 5.824], [10.328, 5.982, 9.334], [6.54, 6.491, 7.622], [8.519, 3.264, 5.454], [5.97, 10.172, 9.723], [2.57, 8.114, 15.982], [5.299, 6.483, 8.634], [2.772, 0.63, 7.425], [8.484, 6.644, 19.293], [8.126, 10.625, 13.373], [7.267, 3.893, 7.676], [9.726, 9.904, 8.895], [3.82, 0.805, 14.769], [4.418, 3.445, 8.125], [9.18, 8.419, 6.25], [9.658, 9.838, 5.575], [4.358, 3.107, 6.555], [4.987, 6.878, 5.543], [2.139, 1.494, 8.653], [0.979, 8.088, 16.041], [1.559, 10.446, 6.582], [7.593, 8.304, 11.078], [0.732, 6.16, 6.314], [6.57, 6.749, 6.033], [5.002, 7.904, 9.327], [3.713, 6.039, 6.206], [9.44, 8.628, 7.869], [3.912, 6.239, 7.81], [4.82, 2.79, 10.786], [4.539, 9.453, 9.393], [4.166, 0.652, 13.16], [8.556, 4.02, 8.631], [9.779, 0.637, 7.819], [5.322, 9.024, 12.465], [10.803, 7.093, 17.147], [2.232, 6.563, 5.813], [0.108, 2.054, 10.366], [5.374, 5.278, 9.726], [9.622, 7.698, 12.739], [8.442, 3.304, 10.054], [8.771, 7.258, 11.421], [7.074, 5.351, 5.383], [8.817, 5.601, 8.954], [9.513, 3.386, 12.414], [9.993, 3.36, 6.146], [2.914, 4.053, 10.242], [2.36, 1.522, 11.231], [3.708, 4.437, 5.858], [0.65, 10.104, 9.75], [3.584, 1.677, 6.466], [4.593, 5.453, 15.68], [7.146, 3.866, 6.052], [3.124, 3.526, 12.857], [3.622, 9.76, 10.697], [8.518, 10.261, 9.809], [3.858, 9.761, 12.324], [5.812, 2.971, 5.821], [0.922, 4.852, 15.793], [1.422, 7.423, 23.185], [8.426, 7.423, 23.178], [4.925, 0.804, 21.707], [6.674, 3.469, 22.808], [8.425, 0.806, 21.709], [6.675, 4.939, 21.415], [10.177, 7.468, 21.222], [10.174, 3.468, 22.814], [8.947, 4.612, 15.698], [3.165, 7.676, 19.199], [8.322, 0.87, 19.512], [10.344, 7.66, 19.088], [6.676, 7.467, 21.222], [10.176, 4.94, 21.424], [4.882, 4.918, 17.79], [8.248, 3.531, 19.223], [1.428, 6.356, 19.561], [4.987, 10.25, 17.749], [8.425, 6.054, 21.705], [8.421, 4.616, 23.235], [6.64, 6.121, 17.637], [1.425, 6.056, 21.71], [4.415, 7.478, 15.714], [4.592, 2.206, 15.21], [3.268, 6.322, 17.67], [8.29, 4.544, 13.358], [3.19, 2.315, 19.069], [2.558, 9.124, 13.022], [3.195, 0.729, 17.774], [3.172, 2.22, 21.225], [3.174, 10.192, 21.424], [10.287, 2.786, 19.182], [1.395, 1.188, 19.643], [5.691, 7.596, 14.255], [1.423, 0.806, 21.711], [6.677, 2.216, 21.225], [8.249, 4.9, 17.725], [3.171, 7.47, 21.227], [0.592, 7.711, 14.506], [4.925, 6.055, 21.706], [7.239, 9.429, 18.63], [4.926, 7.421, 23.18], [4.912, 6.249, 19.557], [10.174, 10.191, 21.419], [4.926, 4.614, 23.233], [4.994, 3.525, 19.254], [6.676, 10.188, 21.418], [6.61, 2.294, 19.028], [4.708, 8.908, 19.404], [7.283, 9.295, 13.919], [1.424, 2.174, 23.186], [4.999, 1.027, 19.563], [6.447, 7.61, 19.017], [3.175, 3.468, 22.811], [6.42, 1.112, 17.366], [8.423, 9.865, 23.235], [1.422, 9.866, 23.236], [6.635, 3.642, 17.208], [7.986, 1.363, 14.39], [1.625, 5.011, 17.728], [3.174, 8.719, 22.812], [4.925, 9.863, 23.234], [1.425, 4.616, 23.238], [1.625, 3.675, 19.312], [8.425, 2.174, 23.184], [1.6, 8.841, 18.818], [4.924, 2.172, 23.18], [3.175, 4.941, 21.422], [10.174, 2.219, 21.228], [6.675, 8.717, 22.808], [10.174, 8.718, 22.808], [0.416, 9.598, 16.095], [10.176, 4.674, 18.19], [6.12, 8.675, 13.539], [10.234, 7.055, 13.721], [2.232, 0.928, 14.978], [4.558, 10.128, 15.664], [10.216, 5.023, 15.303], [3.221, 3.711, 17.449], [10.363, 1.844, 17.541], [8.382, 10.111, 18.91], [1.077, 10.686, 17.746], [9.588, 9.501, 18.71], [8.089, 5.854, 11.933], [6.571, 3.883, 14.052], [4.487, 4.042, 14.192], [5.366, 8.224, 17.229], [0.998, 10.166, 13.942], [6.659, 2.212, 15.573], [9.978, 5.712, 14.028], [0.217, 4.715, 10.328]]}, "run_times": ["melt and quench of 2 cells with the learned potential PET-MAD, 64 runs (164 atoms): 2,041 to 6,182 s each on 4 vCPUs (AMD EPYC, Intel Xeon).", "r²SCAN relaxation, 128 runs (164 atoms): 115 to 1,090 s each on 16 vCPUs (AMD EPYC, Intel Xeon).", "HSE06 single point, 4 runs (164 atoms): 442 to 849 s each on 16 vCPUs (AMD EPYC, Intel Xeon)."]}